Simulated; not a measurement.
{"formula": "Ag2NiF6", "space_group": "P4_2/mnm", "property": "Bader charges", "method": {"name": "r²SCAN+U (U = 2.4 eV on Ni), with Bader's analysis of the density", "program": "our DFT code", "known_error": "In our tests on over 100 crystals, our DFT code's and VASP's mean charges of an element differed by 0.01 e in the median, and by about 0.3 e at most, in perchlorates, where our DFT code's match a calculation with all the electrons."}, "notes": ["A Bader charge is not an oxidation state: in a salt it's usually smaller, and in an alloy it also counts how the atoms share the space.", "Our own script averages the atoms' charges, and gives any maximum of the density on a bond between two like atoms of a non-metal or metalloid to those atoms.", "Electrons between the atoms, as in an electride, count as an atom's unless the density has a maximum there.", "The remaining notes are on the crystal's structure and ground state.", "r²SCAN+U can choose the wrong magnetic order, or give one to a crystal that really has none."], "caution": "The crystal's structure or ground state is in some doubt; see the notes after the results.", "structure": {"cell": {"a": 4.803, "c": 10.381}, "sites": [["Ag", "4e", 0, 0, 0.3365], ["Ni", "2a", 0, 0, 0], ["F", "4f", 0.2819, 0.2819, 0], ["F", "8j", 0.3067, 0.3067, 0.3503]], "relaxed_in": "r²SCAN+U (U = 2.4 eV on Ni)", "starting_structure": "a calculated one from the Alexandria database"}, "values": {"mean_charges_e": {"Ag": 1.28, "Ni": 1.55, "F": -0.68}, "mean_basin_volumes_Å3": {"Ag": 15.4, "Ni": 8.7, "F": 13.4}}, "ground_state": {"method": "r²SCAN+U", "program": "our DFT code", "energy_above_hull_meV_per_atom": 50, "magnetic_order": "ferrimagnetic", "kind_of_order_is_decided_in_this_method": false}, "notes_on_the_results": {"notes": ["The remaining notes are on the crystal's structure and ground state.", "The crystal comes out as a metal with its U, which suits insulators: a U favours moments, and an order of charges or orbitals that would open a gap can be missed."]}, "run_times": {"this_property": ["Our DFT code, r²SCAN+U single point with Bader charges (18 atoms, 384 k-points, spin-polarised): 31 s on 16 vCPUs (AMD EPYC)."]}}